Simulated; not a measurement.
{"formula": "Cu2ZnO4", "space_group": "Fd-3m", "property": "relaxed structure and formation energy", "method": {"name": "r²SCAN", "program": "dft", "known_error": "On oxides and halides in our tests, it missed measured formation enthalpies by 0.07 eV per atom and volumes by 1% on average. Its competing phases and elements may have used one too. Put on one zero, their energies agreed within 0.13 meV per atom in nine of ten, but about one magnetic run in fifty ended in another state."}, "notes": ["A learned potential took the relaxation's first steps, and DFT finished it. No distortion of lower symmetry was looked for, except any that an order of spins or orbitals brings, so the crystal may be unstable against one.", "The hull is built from a list of measured and predicted phases of these elements, in the same method. Most of those were relaxed by a learned potential and then loosely by DFT, which in a few left the potential's cell as it was.", "In our tests the cohesive energies of 22 transition metals missed by 0.4 eV per atom on average, and a compound carries its elements' errors in proportion.", "The formation energy is relative to fcc Cu, hcp Zn and O₂ molecules.", "The relaxed crystal is itself among the listed phases, one from the Materials Project.", "A non-collinear magnetic order, of which none was calculated, may be lower.", "r²SCAN can choose the wrong magnetic order, or give one to a crystal that really has none."], "caution": "Some of these results are doubtful; see the notes after them.", "values": {"formation_energy_eV_per_atom": -0.931, "energy_above_hull_meV_per_atom": 0, "cohesive_energy_eV_per_atom": 3.88, "band_gap_eV": 0.34, "gap_is_direct": false, "least_direct_gap_eV": 1.04, "density_g_per_cm3": 6.03, "volume_Å3_per_atom": 10.09, "magnetic_order": "ferromagnetic", "kind_of_order_is_decided_in_this_method": true, "net_moment_μB_per_formula_unit": 4.0, "dimensions_of_bonding": 3, "is_polar": false, "nearest_neighbours_Å": {"Zn–O": 1.95, "Cu–O": 1.98}, "neighbours": {"Cu": "6 O at 1.98 Å [CuO₆ octahedron, angles 85 to 95°]", "Zn": "4 O at 1.95 Å [ZnO₄ tetrahedron]", "O": "1 Zn at 1.95 Å and 3 Cu at 1.98 Å"}, "shortest_distances_of_other_pairs_Å": {"Cu–Cu": 2.92, "Cu–Zn": 3.43, "Zn–Zn": 3.58}, "lowest_mixture_of_other_formulas": [{"formula": "Cu3O4", "space_group": "P2_1/c", "share_of_atoms": 0.667, "formation_energy_eV_per_atom": -0.668, "structure_is_by_analogy": true}, {"formula": "ZnO", "space_group": "P6_3mc", "share_of_atoms": 0.286, "formation_energy_eV_per_atom": -1.636, "structure_is_from": "the Materials Project"}, {"formula": "O2", "space_group": "C2/m", "share_of_atoms": 0.048, "formation_energy_eV_per_atom": -0.028, "structure_is_from": "the Materials Project"}], "energy_above_that_mixture_meV_per_atom": -16}, "structure": {"origin_choice": 2, "cell": {"a": 8.268}, "sites": [["Cu", "16c", 0, 0, 0], ["Zn", "8b", 0.375, 0.375, 0.375], ["O", "32e", 0.239, 0.239, 0.239]], "relaxed_in": "r²SCAN", "before_relaxation": {"source": "a calculated one from the Materials Project", "space_group": "Fd-3m", "origin_choice": 2, "cell": {"a": 8.39}, "sites": [["Cu", "16c", 0, 0, 0], ["Zn", "8b", 0.375, 0.375, 0.375], ["O", "32e", 0.2392, 0.2392, 0.2392]]}}, "notes_on_the_results": {"notes": ["Through its 6 O, Cu shares edges with 6 Cu, and corners with 6 Zn. Through its 4 O, Zn shares corners with 12 Cu.", "Another structure of this formula, one from the Materials Project in space group P3m1, lies 28 meV per atom above the crystal.", "The band gap runs from the top of the valence bands at Γ in the majority spin to the bottom of the conduction bands at a point near k = (0.89, 0, 0) in the other. The least direct gap within one spin lies at a point near k = (0.75, 0, 0). Here k is in the reciprocal axes of the conventional cell.", "Without a U, the gap in r²SCAN of a compound with moments on an open d shell can be several times too narrow."]}, "run_times": {"relaxation_and_ground_state": ["The learned potential PET-MAD, first guess at the structure, which DFT may not use (14 atoms): 18 s on 4 vCPUs (AMD EPYC).", "r²SCAN single point, 10 runs: from 3 s (14 atoms, 5×5×5 k-mesh, light settings) to 15 s (14 atoms, 8×8×8 k-mesh, spin-polarised) on 4 vCPUs (AMD EPYC), summing to 91 s.", "r²SCAN single point, 2 runs (28 atoms, 256 k-points, spin-polarised): 23 s each on 16 vCPUs (AMD EPYC).", "r²SCAN relaxation (14 atoms, 5×5×5 k-mesh, spin-polarised, 5 steps): 7 s on 4 vCPUs (AMD EPYC).", "r²SCAN relaxation, 2 runs (28 atoms, 64 k-points, spin-polarised): 11 s (5 steps) and 19 s (4 steps) on 16 vCPUs (AMD EPYC).", "r²SCAN single point with band energies (14 atoms, 8×8×8 k-mesh, bands at 48 k-points, spin-polarised): 6 s on 16 vCPUs (AMD EPYC).", "r²SCAN single point with band energies (14 atoms, 8×8×8 k-mesh, bands at 19 k-points, spin-polarised): 10 s on 4 vCPUs (AMD EPYC).", "Together these used 30 vCPU-minutes."]}}